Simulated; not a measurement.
{"property": "adsorption energy", "adsorbate": "HNEt2", "adsorbate_name": "diethylamine", "adsorbate_formula": "C4H11N", "surface": "bare W(110)", "series": ["Adsorption of the secondary amines on bare W(110), changing the alkyl groups", "Adsorption of HNEt2 on the close-packed faces of bare metals, changing the metal", "Adsorption of HNEt2 on the metals, nitrides and oxides that meet in selective deposition, changing the surface"], "definition": "The energy of the slab with one adsorbate, less those of the relaxed clean slab and the free adsorbate, so that a negative one means binding. It has no zero-point, thermal or spin–orbit term.", "method": "Plane-wave PAW DFT, with a dipole correction and Gaussian smearing of 0.2 eV, extrapolated to none. r²SCAN+rVV10 relaxed the slabs at a cutoff of 570 eV with a Γ-centred 3×3 mesh. rev-vdW-DF2 and vdW-DF2 each relaxed the lowest structure and its references again, with no search of its own (so a looser form may be lower in it) and with the slab scaled to its own lattice, at 510 eV (570 for vdW-DF2). The free adsorbate is in a box, at Γ with 0.01 eV of smearing, relaxed from a conformer that the learned potential OrbMol chose. The DFT code's cutoffs are the middle of a smooth edge, and its single points have its search for lower electronic states. The slab's runs have no spin.", "slab": "The slab was cut from the bulk crystal, with 4 atomic layers. The lowest 2 are held at the bulk's places. Its cell has 64 W, and one adsorbate on one side, which is 0.88 per nm².", "search": "The learned potential PET-MAD with D3 and another learned potential proposed poses from 240 starts and 48 further moves. DFT took a few steps in 9 trials, and went on to relax 4. The search was for the whole molecule, and didn't look for its reactions, whose products may lie much lower. Starts were put in contact, so a barrier may lie between the gas and a structure here.", "known_errors": "Against 16 measured energies of NH₃ and small organic molecules on Cu, Ag, Au and Pt, r²SCAN+rVV10 failed our check. It missed them by 0.22 eV on average (31% of their mean), always binding too strongly, and changes between like cases by 0.22 eV (42%). The other methods' errors in the energies were 11% in rev-vdW-DF2, 34% in vdW-DF2 and 55% in RPBE (4 cases). Against the RPA on its own structures, on Cu, Ru, Mo and TiN, r²SCAN+rVV10 bound molecules more strongly by 0.42 eV on average (44%, in 38 cases), and atoms and radicals by 0.45 eV (12%, in 17). rev-vdW-DF2 did so by 21% and 13%. In 70 random cases, two searches that were at least as thorough as this one differed by over 0.05 eV in five (by up to 1.2 eV, or about 50%), and in a sixth only one of them found a minimum with the molecule whole. So a lower structure is missed in a few per cent or more. In 25 cases, 1.3 to 2 times the area moved the energy by 0.02 eV on average (1%), and 0.19 at most. On ten metallic faces two more held layers moved CO's and O's energies by 0.06 eV on average (2%), and by 0.13 at most.", "adsorption_energy_eV": {"r²SCAN+rVV10": -1.6, "rev-vdW-DF2": -1.42, "vdW-DF2": -1.0}, "agreement": "The 3 functionals agree on the sign. They span 0.60 eV, or 38% of r²SCAN+rVV10's value.", "log10_of_the_desorption_rate_per_s": {"about": "Only an estimate, which takes the binding energy for the barrier. Its prefactor of 1e16 per second is assumed, and could be off by two or three powers of ten. Each 0.1 eV of error in the energy is about another, and r²SCAN+rVV10 mostly binds too strongly, so the true rate is probably higher, and may lie outside the range. A reaction may come first.", "150 °C": {"r²SCAN+rVV10": -3, "range_over_the_functionals": [-3, 4]}, "300 °C": {"r²SCAN+rVV10": 2, "range_over_the_functionals": [2, 7]}}, "in_r²SCAN+rVV10": {"geometry": {"about": "A bond here is a distance within 0.4 Å of the sum of two covalent radii, or 0.3 Å with H.", "binding": "Its N is bonded to 1 W of the surface.", "bonds_to_the_surface": {"adsorbate N (which had bonds to 2 C and 1 H) to surface W": {"ang": [2.32], "bond_index_ICOBI": [0.37]}}, "height_of_its_lowest_N_over_the_outermost_W_ang": 2.44, "its_most_changed_bonds_free_and_adsorbed_ang": {"C–N": [[1.455, 1.494], [1.455, 1.485]], "C–H": [[1.105, 1.091], [1.105, 1.097], [1.095, 1.101], [1.093, 1.099]]}, "angles_free_and_adsorbed_deg": {"at its bonded N": [[109.0, 109.0, 113.2], [105.5, 106.6, 112.7]]}, "largest_move_in_the_slab_but_for_H_ang": {"W": 0.13}, "shortest_distance_to_its_periodic_images_ang": 6.8}, "parts_of_the_energy_eV": {"straining_the_slab": 0.13, "straining_the_adsorbate": 0.16, "joining_the_two_in_those_shapes": -1.89}, "rVV10's_term_within_the_whole_eV": -0.51, "bader_charges_e": {"net_on_the_adsorbate's_atoms": 0.01, "at_its_closest_bonds_before_and_after": {"adsorbate N (which had bonds to 2 C and 1 H)": [-1.04, -1.09], "surface W": [-0.06, 0.24]}}, "dipole_of_the_free_adsorbate_debye": 0.85, "work_function_clean_and_covered_eV": [4.99, 3.8], "d_band_centre_of_the_clean_site_from_the_fermi_level_eV": {"W": 0.0}, "other_relaxed_structures": [{"binding": "Its N is bonded to 1 W of the surface.", "closest_bonds": ["adsorbate N (which had bonds to 2 C and 1 H) to surface W, 2.32 Å"], "energy_from_the_same_zero_eV": -1.55}], "structure": {"about": "In Å, from the slab's nearest atom, with z along the outward normal.", "cell_ang": [[10.951, 0.0, 0.0], [-3.65, 10.325, 0.0], [0.0, 0.0, 28.0]], "adsorbate": ["C -0.76 1.34 4.38", "C -0.24 1.36 2.95", "N -0.15 0.02 2.31", "C 0.70 -0.93 3.08", "C 2.10 -0.43 3.34", "H -1.73 0.83 4.44", "H -0.07 0.84 5.07", "H -0.90 2.36 4.73", "H -0.93 1.96 2.34", "H 0.74 1.83 2.88", "H -1.10 -0.37 2.33", "H 0.73 -1.86 2.50", "H 0.20 -1.17 4.03", "H 2.71 -1.24 3.73", "H 2.58 -0.08 2.41", "H 2.12 0.40 4.05"], "nearest_atoms_of_the_slab": ["W 0.00 0.00 0.00", "W 2.73 0.01 -0.14", "W -0.92 2.59 -0.14", "W 0.90 -2.60 -0.15", "W -2.77 -0.01 -0.16", "W 1.83 2.60 -0.15", "W -1.85 -2.59 -0.14", "W 3.64 -2.58 -0.14", "W -3.66 2.58 -0.13", "W 5.47 0.00 -0.13"]}}, "as_the_other_functionals_relaxed_it": {"rev-vdW-DF2": {"lattice_longer_by_percent": 0.3, "bond_from_its_N_to_W_ang": 2.33}, "vdW-DF2": {"lattice_longer_by_percent": 2.7, "bond_from_its_N_to_W_ang": 2.46}}, "orbital_levels_from_the_vacuum_eV": {"about": "An empty level within 1.2 eV of the vacuum is left out.", "r²SCAN+rVV10": {"free_adsorbate": {"highest_filled": -5.28}}}, "runs_below": "They are those on the slab with its adsorbate, and any that ran out of memory. The references' had like inputs, and are left out with their warnings. The first steps were stopped after six on purpose, which the DFT code can call a failure.", "run_times": ["relaxations with a learned potential, and not DFT (80 atoms): 32 s on one shared H100.", "search for poses with the learned potential PET-MAD-S 1.6.0 and D3 (80 atoms): 806 s on 16 vCPUs (Intel Xeon).", "r²SCAN+rVV10 first steps from several poses in the DFT code, 3 runs (80 atoms): 404 to 1,920 s each on 8 vCPUs (AMD EPYC).", "r²SCAN+rVV10 relaxation, 4 runs (80 atoms): 160 to 1,055 s each on 8 vCPUs (AMD EPYC).", "run in the DFT code that needed more memory, 2 runs: 329 to 557 s each on 8 vCPUs (AMD EPYC).", "r²SCAN+rVV10 single point (80 atoms): 545 s on 16 vCPUs (AMD EPYC).", "r²SCAN+rVV10 single point, 2 runs (80 atoms): 364 to 445 s each on 8 vCPUs (AMD EPYC).", "rev-vdW-DF2 relaxation (80 atoms): 955 s on 8 vCPUs (Intel Xeon).", "rev-vdW-DF2 single point (80 atoms): 118 s on 8 vCPUs (AMD EPYC).", "vdW-DF2 relaxation (80 atoms): 1,334 s on 8 vCPUs (AMD EPYC).", "vdW-DF2 single point (80 atoms): 286 s on 16 vCPUs (Intel Xeon)."]}